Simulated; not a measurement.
{"formula": "RbCdF3", "space_group": "Pm-3m", "property": "surface energy and band edges", "of": {"face": "(2 1 0)", "termination": "half a plane of RbF, with CdF2 at 0.99 Å beneath it as cut"}, "method": {"name": "r²SCAN on a slab, with HSE06 for the band edges that are marked so", "program": "dft", "known_error": "In our tests on ten faces, ionisation energies were on average 0.4 eV off in HSE06 and 0.8 in r²SCAN, and up to 1.1 and 1.7 too low (MgO), and seven faces' affinities 0.3 and 0.4 eV off on average, and up to 0.9 and 1.2; the surface energy is untested."}, "notes": ["The band edges are the crystal's own, and leave out the face's states in the gap.", "The cut leaves half of one plane on each side, and a face that ends in a whole plane can have very different values.", "The cut breaks 22.9 Rb–F (3.12 Å) and 6.9 Cd–F (2.21 Å) bonds per nm², for the two new faces together.", "The slab is bare and stoichiometric. A learned potential (PET-OMat) chose its cut and starting positions, from which r²SCAN relaxed it, with its middle held. A reconstruction may have been missed.", "The remaining notes are on the crystal's structure and ground state.", "The gap of a halide in r²SCAN is typically 25 to 35% too narrow, by our tests."], "caution": "Some of these results are doubtful; see the notes after them.", "structure": {"cell": {"a": 4.415}, "sites": [["Rb", "1a", 0, 0, 0], ["Cd", "1b", 0.5, 0.5, 0.5], ["F", "3c", 0, 0.5, 0.5]], "relaxed_in": "r²SCAN", "starting_structure": "a calculated one from the Materials Project", "slab": {"atoms": 90, "thickness_A": 17.8, "surface_cell": {"a": 8.83, "b": 9.87, "gamma": 90.0}}}, "values": {"surface_energy_J_per_m2": 0.59, "ionisation_energy_eV": 6.32, "electron_affinity_eV": 2.37, "ionisation_energy_hse06_eV": 7.25, "electron_affinity_hse06_eV": 2.02, "gap_at_face_eV": 3.62, "empty_surface_states_below_conduction_bottom_eV": 0.34, "tensile_surface_stress_averaged_over_directions_N_per_m": 0.4, "outer_atoms_move_out_from_slab_middle_A": {"Rb": -0.32, "F": -0.23}}, "ground_state": {"method": "r²SCAN", "program": "dft", "energy_above_hull_meV_per_atom": 0, "magnetic_order": "none"}, "notes_on_the_results": {"notes": ["Another cut of this face, which the learned potential puts about as low or lower, wasn't calculated to the end or failed a check."]}, "run_times": {"this_property": ["The learned potential PET-OMat, first guess at the structure, which DFT may not use (5 atoms): 9 s on 4 vCPUs (AMD EPYC).", "The learned potential PET-OMat, screening and relaxations of candidate slabs, 3 runs (at most 128 atoms): from 64 s (1 face) to 4.7 min (7 faces) on 16 vCPUs (AMD EPYC), summing to 7.4 min.", "r²SCAN single point, 13 runs: from 5 s (5 atoms, 150 k-points) to 59 s (35 atoms, 20 k-points, cell with vacuum) on 4 vCPUs (AMD EPYC), summing to 4.9 min.", "r²SCAN single point, 8 runs (cell with vacuum): from 13 s (30 atoms, 15 k-points) to 69 s (90 atoms, 9 k-points) on 16 vCPUs (AMD EPYC), summing to 3.8 min.", "r²SCAN relaxation in a fixed cell (20 atoms, 16 k-points, cell with vacuum, 4 steps): 29 s on 4 vCPUs (AMD EPYC).", "r²SCAN relaxation in a fixed cell, 9 runs (cell with vacuum): from 13 s (25 atoms, 12 k-points, 5 steps) to 77 s (90 atoms, 4 k-points, 7 steps) on 16 vCPUs (AMD EPYC), summing to 5.0 min.", "r²SCAN single point with band energies, 5 runs (cell with vacuum): from 19 s (30 atoms, 25 k-points, bands at 23 k-points) to 1.8 min (90 atoms, 9 k-points, bands at 14 k-points) on 16 vCPUs (AMD EPYC), summing to 4.8 min.", "r²SCAN single point with band energies, 2 runs (5 atoms, bands at 1 k-point): 5 s (5×5×5 k-mesh) and 6 s (54 k-points) on 4 vCPUs (AMD EPYC).", "HSE06 single point, 5 runs: from 6 s (5 atoms, 54 k-points) to 1.9 min (60 atoms, 4 k-points, cell with vacuum) on 16 vCPUs (AMD EPYC), summing to 3.7 min.", "Together these used 7.0 vCPU-hours.", "These runs were for 5 cuts of its faces together."]}}